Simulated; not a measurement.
{"formula": "LaRu4P12", "space_group": "Im-3", "property": "the elastic constants, and the bulk, shear and Young's moduli, in HSE06", "method": {"name": "small strains in HSE06, starting from the crystal as relaxed in HSE06", "program": "dft", "run_in": "HSE06", "as_run": ["The DFT code strained the relaxed crystal in HSE06. Its stresses are corrected for a coarse k-mesh by runs of r²SCAN. r²SCAN has next to no gap there, so a second coarse mesh checks that correction."], "in_general": "The crystal is relaxed in HSE06, with D3 dispersion if its ground state is in HSE06+D3 or has layers, chains or molecules, and strained slightly along each independent direction, in its magnetic order. Each cell's atoms are relaxed on a coarse k-mesh, and r²SCAN's change of stress on a fine one corrects for that, except in magnetic, correlated or nearly gapless insulators. The moduli are Hill's means at 0 K. The DFT code relaxes the crystal and each strained cell's atoms, and gives the stresses. Our own scripts combine them and fit the constants.", "caveats": ["Those differ slightly, which adds to the error of any difference between the runs, and can by itself fail a check."]}, "values": {"bulk_modulus_in_HSE06_in_GPa": 185, "shear_modulus_in_HSE06_in_GPa": 115, "Young's_modulus_in_HSE06_in_GPa": 286}, "structure": {"cell": {"a": 8.033}, "sites": [["La", "2a", 0, 0, 0], ["Ru", "8c", 0.25, 0.25, 0.25], ["P", "24g", 0, 0.1439, 0.3589]], "relaxed_in": "HSE06", "starting_structure": "a calculated one from the Materials Project"}, "notes_on_the_results": {"notes": ["The DFT code strained the relaxed crystal in HSE06. Its stresses are corrected for a coarse k-mesh by runs of r²SCAN. r²SCAN has next to no gap there, so a second coarse mesh checks that correction.", "Elastic constants in GPa (atoms relaxed under strains of about 2%): C₁₁ = 332, C₁₂ = 112, C₄₄ = 118.", "A polycrystal, by Hill's mean: bulk modulus 185 GPa, shear modulus 115 GPa, Young's modulus 286 GPa, Poisson's ratio 0.24.", "With 125 k-points on the coarse mesh in place of 64, the bulk and shear moduli are 185 and 115 GPa, and single strains' stiffnesses move by up to 1%.", "Held at HSE06's lattice and not its own, and with its atoms relaxed, r²SCAN gives a bulk modulus of 189 GPa and a shear modulus of 114 GPa."], "on_the_method": {"caveats": ["With 125 k-points on the coarse mesh in place of 64, the bulk and shear moduli are 185 and 115 GPa, and single strains' stiffnesses move by up to 1%."]}}, "run_times": {"this_calculation": ["r²SCAN relaxation in a fixed cell for the elastic constants, 3 runs (17 atoms, 9×9×9 k-mesh): from 14 s (3 steps) to 1.7 min (5 steps) on 16 vCPUs (AMD EPYC), summing to 3.3 min.", "HSE06 relaxation in a fixed cell for the elastic constants, 2 runs (17 atoms, 4×4×4 k-mesh, 4 steps): 4.9 to 5.0 min each on 16 vCPUs (AMD EPYC).", "r²SCAN single point for the elastic constants, 4 runs (17 atoms): from 7 s (4×4×4 k-mesh) to 10 s (5×5×5 k-mesh) on 4 vCPUs (AMD EPYC), summing to 33 s.", "r²SCAN single point for the elastic constants, 2 runs (17 atoms, 9×9×9 k-mesh): 18 to 21 s each on 16 vCPUs (AMD EPYC).", "HSE06 single point for the elastic constants, 2 runs (17 atoms, 5×5×5 k-mesh): 1.9 to 3.1 min each on 32 vCPUs (AMD EPYC).", "Together these used 6.4 vCPU-hours."]}}